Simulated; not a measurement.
{"formula": "Gd(NO3)3", "space_group": "P2_1/c", "property": "effective masses", "method": {"name": "r²SCAN+rVV10 without spin–orbit coupling or phonons, as the bare bands' conductivity masses, averaged over each edge's carriers at 300 K", "program": "The DFT code and BoltzTraP2 26.3.1"}, "notes": ["The layers lie in the bc plane.", "A carrier's mass is the harmonic mean over directions.", "The distance to the next band is the least at one k-point, among the states within 0.1 eV of the edge.", "Spin–orbit coupling on its heavy atoms can change the masses markedly.", "The moments are held in their order, which a real crystal may have lost at 300 K. Another order, even of nearly the same energy, can halve or double a heavy mass.", "The remaining notes are on the crystal's structure and ground state.", "The gap in r²SCAN+rVV10 is typically 20 to 30% too narrow, by our tests.", "r²SCAN+rVV10 can choose the wrong magnetic order, or give one to a crystal that really has none."], "caution": "Some of these results are doubtful; see the notes after them.", "structure": {"cell": {"a": 10.909, "b": 6.173, "c": 9.68, "beta": 93.24}, "sites": [["Gd", "4e", 0.2385, 0.1763, 0.2107], ["N", "4e", 0.006, 0.1132, 0.6698], ["N", "4e", 0.2908, 0.7265, 0.1941], ["N", "4e", 0.3853, 0.2139, 0.9687], ["O", "4e", 0.0458, 0.236, 0.5796], ["O", "4e", 0.0758, 0.0716, 0.7749], ["O", "4e", 0.0988, 0.5367, 0.8442], ["O", "4e", 0.2231, 0.6827, 0.6019], ["O", "4e", 0.2666, 0.2272, 0.9564], ["O", "4e", 0.3159, 0.5309, 0.1862], ["O", "4e", 0.3341, 0.6621, 0.793], ["O", "4e", 0.4311, 0.1544, 0.0824], ["O", "4e", 0.4435, 0.238, 0.3686]], "relaxed_in": "r²SCAN+rVV10", "starting_structure": "a calculated one from the Materials Project"}, "values": {"electron_mass_mₑ": 5.3, "electron_masses_by_direction_mₑ": {"at 2° from c": 3.9, "along b": 4.1, "at 2° from the normal to the bc plane": 16}, "electron_mass_within_layers_mₑ": 4.0, "electron_density_of_states_mass_mₑ": 4.1, "effective_density_of_conduction_states_at_300_K_per_cm3": 2.1e+20, "conduction_bottom_at": "Γ", "distance_to_the_next_conduction_band_of_its_spin_eV": 0.04, "hole_mass_mₑ": 17, "hole_masses_by_direction_mₑ": {"along b": 12, "normal to the ab plane": 15, "along a": 33}, "hole_mass_within_layers_mₑ": 14, "hole_density_of_states_mass_mₑ": 13, "effective_density_of_valence_states_at_300_K_per_cm3": 1.2e+21, "valence_top_at": "Γ", "distance_to_the_next_valence_band_of_its_spin_eV": 0.01}, "ground_state": {"method": "r²SCAN+rVV10", "program": "dft", "energy_above_hull_meV_per_atom": 0, "magnetic_order": "antiferromagnetic", "kind_of_order_is_decided_in_this_method": false}, "notes_on_the_results": {"notes": ["The remaining notes are on the crystal's structure and ground state.", "The magnetic order is undecided, since the lowest states are too close to rank with confidence.", "The gap depends on the order: in r²SCAN+rVV10 and on the same k-points, another state, with a net moment of 3.5 μB per formula unit, has a gap that is 0.05 eV narrower."], "on_the_method": {"known_error": "We have no test on magnets or on bands as narrow as its electrons' and holes', whose masses depend strongly on the functional, and whose real carriers often hop as small polarons."}}, "run_times": {"this_property": ["r²SCAN+rVV10 single point with band energies, 9 runs (52 atoms, 60 k-points, spin-polarised): from 34 s (bands at 1 k-point) to 3.1 min (bands at 160 k-points) on 16 vCPUs (AMD EPYC), summing to 20 min.", "BoltzTraP2, band interpolation and Boltzmann transport (52 atoms, 32 bands, 380 irreducible k-points): 12 s on 4 vCPUs (AMD EPYC).", "Together these used 5.3 vCPU-hours."]}}